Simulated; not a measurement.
{"molecule": "Mg(OH)(hfac)", "what": "The cross section and rate for the ionisation of (hexafluoroacetylacetonato)(hydroxo)magnesium by electrons, with its polarisability, in the gas", "formula": "C5H2F6MgO3", "ligands": {"OH": "hydroxo", "hfac": "hexafluoroacetylacetonato"}, "about": "Each species is calculated as one molecule in vacuum, in its lowest form found. Molecules are chosen to fill series, and some have never been made.", "series": ["The ions of M(OH)(hfac), in the gas", "The ions of Mg(OH)X, in the gas"], "method": {"structure": "The lowest form found of the neutral, a singlet, from starts that the learned potential OrbMol-v2 proposed. It was relaxed in ωB97X-D3(BJ), in PySCF.", "cross_section": "The binary-encounter-Bethe (BEB) model of Kim and Rudd (Phys. Rev. A 50, 3954), a formula with no fitted constant, on the binding and kinetic energies of Hartree–Fock orbitals from PySCF 2.15.1. Those are in def2-TZVP. The level with the largest share (95%) of the orbital that ωB97X-D3(BJ)'s ion lacks is moved to ωB97M-V's vertical ionisation energy, as is any that lies above that, and the others keep Hartree–Fock's energies, which are often too deep. The rates depend strongly on those levels, so they're rougher than the peak. It's the total over all the ions that a collision gives, but leaves out excitation followed by autoionisation. Orbitals of like energies are listed together. Atoms beyond Ne have that basis uncontracted, and SBKJC core potentials, after Huo and Kim (Chem. Phys. Lett. 319, 576). Ionisation from those cores is left out.", "on_G₀W₀'s_levels": "The same sum, on ωB97X-D3(BJ)'s orbitals in that basis, with their binding energies from PySCF's G₀W₀ (density-fitted, by analytic continuation), and with no level moved. Each estimates a band of the photoelectron spectrum, without spin–orbit coupling, though beyond about 20 eV a real band often breaks up into satellites. Levels that DFT puts deeper than 40 eV only keep DFT's energies, and are marked so. A level's make-up is Löwdin's, in the free atoms' orbitals.", "dipole_and_polarisability": "ωB97M-V without its VV10 term, in PySCF, with all electrons in x2c-TZVPPall and diffuse functions. The polarisability is the electronic part alone, from the dipole in small static fields."}, "checks_against_measurements": ["On 13 measured peak cross sections of main-group molecules (etchants, CO2 and halides of Si, Ga, Ge and Sn), BEB on Hartree–Fock's levels is off by a mean of 1.54 Å² (20.6%), and it misses the limits that were set beforehand (20% in values, 50% in their differences, and 85% of those with the right sign). Its mean signed error is -9.8%, and its largest is 3.71 Å². Its differences between related molecules are 38% off, and 10 of the 11 that are clearly not zero have the right sign. On those 13, BEB on G₀W₀'s levels is off by 22.7%, and misses the limits too. On 7 more (alcohols, oxides of nitrogen and C2H2), which are too few to judge, the two are off by 12.5% and 20.6%, or 16.1% and 19.5% with a rough value for SiMe4.", "The rates, and the cross sections away from the peak, aren't checked.", "On 240 measured photoelectron bands up to 20 eV, of 50 small closed-shell molecules with no metal (matched in order), G₀W₀ is off by a mean of 0.24 eV (1.6%) and at most 1.0 eV, which passes the limit of 3% that was set beforehand. On 58 measured first bands of closed shells, many with heavy atoms, G₀W₀ is off by a mean of 0.15 eV (1.3%) and at most 0.5 eV, which passes the limit of 3% that was set beforehand. Radicals' aren't checked.", "On 16 measured polarisabilities (of hydrides, halides, three metallocenes and OsO4), ωB97M-V is off by a mean of 0.31 Å³ (3.6%), which passes the limit of 6% that was set beforehand, as do its trends. It had no case like this one, so this counts as unchecked."], "vertical_ionisation_energy_eV": {"ωB97M-V": 10.28, "PBE0-D3(BJ)": 9.84, "r²SCAN-D4": 9.54, "B2GP-PLYP-D3(BJ)": 10.43}, "Hartree–Fock_orbitals_[binding_eV,kinetic_eV,electrons]": [[10.9, 39.6, 2, "moved to the ionisation energy"], [12.0, 55.5, 4], [13.4, 67.3, 2], [14.8, 61.4, 2], [16.1, 54.8, 2], [17.0, 54.8, 4], [17.2, 49.2, 2], [17.5, 71.1, 2], [18.4, 94.6, 4], [18.8, 88.7, 8], [19.0, 61.6, 2], [19.5, 71.6, 2], [20.0, 83.6, 6], [20.3, 73.2, 2], [21.4, 59.1, 2], [21.7, 66.3, 2], [23.1, 74.9, 8], [24.2, 60.6, 2], [25.2, 68.4, 2], [27.5, 68.6, 2], [28.7, 63.9, 2], [30.6, 49.9, 2], [33.6, 72.7, 2], [39.4, 70.7, 4], [45.2, 105.1, 8], [47.8, 91.1, 4], [309.2, 436.0, 6], [314.1, 436.5, 4], [559.6, 794.4, 6], [717.4, 1013.4, 12]], "BEB_cross_section_Å²": {"12 eV": 0.193, "15 eV": 0.956, "20 eV": 2.86, "30 eV": 8.17, "50 eV": 14.5, "70 eV": 17.1, "100 eV": 18.2, "200 eV": 16.5, "500 eV": 10.8, "1000 eV": 6.81}, "its_peak": {"eV": 108, "Å²": 18.3}, "BEB_rate_coefficient_for_Maxwellian_electrons_m³_per_s": {"kT = 2 eV": {"value": 1.5e-16, "with_the_methods'_highest_and_lowest_ionisation_energies": [1.4e-16, 2e-16]}, "kT = 3 eV": {"value": 1.5e-15, "with_the_methods'_highest_and_lowest_ionisation_energies": [1.4e-15, 1.7e-15]}, "kT = 5 eV": {"value": 1.2e-14, "with_the_methods'_highest_and_lowest_ionisation_energies": [1.2e-14, 1.3e-14]}, "kT = 10 eV": {"value": 8.1e-14, "with_the_methods'_highest_and_lowest_ionisation_energies": [8e-14, 8.4e-14]}}, "on_G₀W₀'s_levels": {"G₀W₀_levels_[binding_eV,kinetic_eV,electrons,make-up]": [[10.6, 45.1, 2, "50% C 2p, 46% O 2p"], [10.8, 55.8, 4, "94% O 2p"], [11.7, 69.8, 2, "64% O 2p, 21% C 2p"], [12.9, 64.7, 2, "65% O 2p"], [14.6, 64.5, 2, "57% O 2p, 22% F 2p"], [15.3, 73.5, 4, "50% F 2p, 20% O 2p"], [15.7, 81.1, 2, "72% F 2p"], [15.8, 96.1, 4, "99% F 2p"], [16.0, 54.6, 2, "70% O 2p"], [16.4, 67.3, 2, "53% F 2p, 25% C 2p"], [16.4, 87.2, 6, "87% F 2p"], [17.2, 71.4, 6, "68% F 2p"], [17.3, 83.0, 4, "92% F 2p"], [17.8, 61.4, 2, "48% O 2p, 28% C 2p"], [19.0, 56.0, 2, "40% O 2p"], [19.0, 63.0, 2, "36% C 2p, 36% F 2p"], [20.8, 76.1, 8, "71% F 2p"], [21.5, 60.7, 2, "43% F 2p, 38% C 2p"], [22.5, 71.6, 2, "47% F 2p, 23% C 2p"], [24.2, 70.3, 2, "34% F 2p, 22% C 2s"], [25.1, 64.6, 2, "30% C 2p, 26% C 2s"], [26.1, 50.9, 2, "47% C 2s, 31% C 2p"], [29.2, 73.4, 2, "78% O 2s"], [33.3, 71.5, 4, "57% O 2s"], [38.6, 105.4, 8, "81% F 2s"], [40.2, 89.4, 4, "68% F 2s, 21% C 2s", "DFT's"], [282.7, 435.4, 6, "99% C 1s", "DFT's"], [287.2, 435.9, 4, "100% C 1s", "DFT's"], [523.2, 793.8, 6, "100% O 1s", "DFT's"], [675.4, 1012.8, 12, "100% F 1s", "DFT's"]], "BEB_cross_section_Å²": {"12 eV": 0.346, "15 eV": 1.38, "20 eV": 4.45, "30 eV": 11.0, "50 eV": 18.1, "70 eV": 20.8, "100 eV": 21.9, "200 eV": 19.4, "500 eV": 12.5, "1000 eV": 7.86}, "its_peak": {"eV": 102, "Å²": 21.9}, "BEB_rate_coefficient_for_Maxwellian_electrons_m³_per_s": {"kT = 2 eV": 2.2e-16, "kT = 3 eV": 2.2e-15, "kT = 5 eV": 1.7e-14, "kT = 10 eV": 1.1e-13}, "agreement": "Its first level, at 10.56 eV, is 3% above ωB97M-V's vertical ionisation energy. Its peak is 20% above that on Hartree–Fock's levels, and its rate at kT = 3 eV is 49% above theirs."}, "in_ωB97M-V": {"dipole_moment_D": 0.93, "mean_polarisability_Å³": 14.3}, "atoms_in_ωB97X-D3(BJ)_Å": "Mg 0.000 0.000 0.000; O -0.120 0.850 -1.535; H -0.203 1.324 -2.353; F 2.559 -3.648 1.320; C 1.306 -3.652 1.797; F 0.571 -4.489 1.052; F 1.339 -4.128 3.051; C 0.711 -2.225 1.721; O 0.663 -1.758 0.553; C 0.292 -1.598 2.903; C -0.262 -0.310 2.874; C -0.735 0.336 4.198; F -0.162 1.535 4.356; F -0.434 -0.414 5.269; F -2.066 0.502 4.167; O -0.443 0.418 1.861; H 0.393 -2.117 3.852", "run_times": ["ωB97X-D3(BJ) relaxations of a neutral species, with its vibrations, and its single points in four functionals and with spin–orbit coupling, and its ions at that structure, its Hartree–Fock orbitals and its dipole in small fields, in PySCF (17 atoms): 1,588 s on 16 vCPUs (AMD EPYC).", "ωB97X-D3(BJ) single points of a neutral and its cation, with the neutral's Hartree–Fock orbitals and G0W0 levels, in PySCF (17 atoms): 386 s on 16 vCPUs (AMD EPYC)."]}